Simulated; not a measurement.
{"formula": "LaHAt2", "space_group": "P6_3/mmc", "property": "one free layer's structure and bands, and the energy to peel it off the crystal", "method": {"name": "r²SCAN+rVV10, with HSE06 for the gap that is marked so", "program": "dft", "known_error": "In our tests its exfoliation energies lay within the wide scatter of measurements for three crystals and 35% under the one measurement for a fourth, the gaps of 11 monolayers were on average a fifth narrower than tunnelling spectra give on a substrate (which itself narrows them), and the ionisation energies of three dichalcogenides were within 0.15 eV of the usual values on a substrate, so that with the narrow gaps their affinities came out 0.4 to 0.6 eV too large, while wide-gap BN's ionisation energy was 1.5 eV too small. Those tests were all without HSE06."}, "notes": ["The layer's other figures leave out spin–orbit coupling.", "The layer was relaxed with about 14 Å of vacuum between its images, keeping its symmetry, and wasn't tested for distortions or unstable vibrations. Its cell is converged to about 0.3% by its stress, with any steps made between relaxations in fixed cells.", "The space group and the ground state are the bulk crystal's, as are the sizes of the errors in the later notes, though their warnings about the method hold for the layer too.", "The remaining notes are on the crystal's structure and ground state.", "Nearly all the compounds of At from which the hull is built are copies of like elements' compounds, so a missing competing phase is likelier than usual.", "Spin–orbit coupling, left out unless a result names it, is strong in At. In our r²SCAN tests it raised four astatides' formation energies by 0.2 eV per At atom, lowered KAtF₄'s by as much, and narrowed the astatides' gaps by up to 0.9 eV.", "The gap in r²SCAN+rVV10 is typically 20 to 30% too narrow, by our tests.", "With spin–orbit coupling a gap in r²SCAN+rVV10 is usually too narrow, so it needn't be nearer the real one than the gap without."], "caution": "Some of these results are doubtful; see the notes after them.", "structure": {"free_layer": {"layer_group_in_its_standard_setting": "p-6m2", "cell": {"a": 4.262, "b": 4.262, "gamma": 120.0}, "columns": ["element", "x", "y", "height_Å"], "atoms": [["La", 0.6667, 0.3333, 0.0], ["H", 0.3333, 0.6667, 0.0], ["At", 0.0, 0.0, -2.28], ["At", 0.0, 0.0, 2.28]], "relaxed_in": "r²SCAN+rVV10"}, "bulk_crystal": {"cell": {"a": 4.262, "c": 16.044}, "sites": [["La", "2b", 0, 0, 0.25], ["H", "2c", "1/3", "2/3", 0.25], ["At", "4f", "1/3", "2/3", 0.6079]], "relaxed_in": "r²SCAN+rVV10", "starting_structure": "a guess, made by putting other elements into another crystal's structure, with its cell estimated from like compounds, by learned potentials and a fit to DFT's volumes"}}, "values": {"exfoliation_energy_meV_per_Å2": 15.3, "exfoliation_energy_meV_per_atom": 60, "layer_band_gap_eV": 3.19, "layer_gap_is_direct": true, "layer_valence_top_at": "Γ", "layer_conduction_bottom_at": "Γ", "layer_band_gap_hse06_eV": 3.81, "layer_band_gap_with_spin_orbit_eV": 2.42, "layer_ionisation_energy_eV": 6.25, "layer_electron_affinity_eV": 3.05, "layer_magnetic_order": "none", "layer_thickness_between_outermost_nuclei_Å": 4.56, "layer_strain_when_freed_percent": 0.0, "layer_spacing_in_the_crystal_Å": 8.02, "shortest_contact_between_layers_Å": 4.25}, "ground_state": {"method": "r²SCAN+rVV10", "program": "dft", "energy_above_hull_meV_per_atom": 0, "magnetic_order": "none"}, "notes_on_the_results": {"notes": ["Where the edges lie is less sure than the gap, since other valleys may come close.", "In HSE06, by the DFT code, at the same positions and without spin–orbit coupling, the layer's gap is 3.81 eV, direct or nearly so. The crystal's gap in HSE06 is 3.51 eV.", "In the DFT code's r²SCAN+rVV10, the layer's gap is 2.42 eV with spin–orbit coupling and 3.19 eV without.", "The shortest contact between the crystal's layers is At–At, which may be partly a chemical bond, unlike those in the van der Waals crystals of our tests."]}, "run_times": {"this_property": ["r²SCAN+rVV10 single point, 6 runs: from 14 s (4 atoms, 50 k-points, cell with vacuum) to 43 s (8 atoms, 72 k-points) on 4 vCPUs (Intel Xeon), summing to 2.6 min.", "r²SCAN+rVV10 relaxation in a fixed cell, 3 runs: from 17 s (4 atoms, 36 k-points, cell with vacuum, 2 steps) to 69 s (8 atoms, 72 k-points, 2 steps) on 4 vCPUs, summing to 2.1 min.", "r²SCAN+rVV10 single point with band energies, 4 runs (4 atoms, 36 k-points, cell with vacuum): from 16 s (bands at 11 k-points) to 32 s (bands at 46 k-points) on 4 vCPUs (Intel Xeon), summing to 95 s.", "HSE06 single point (4 atoms, 25 k-points, cell with vacuum): 10 s on 16 vCPUs (AMD EPYC).", "HSE06 single point with band energies (8 atoms, 50 k-points, bands at 2 k-points): 47 s on 16 vCPUs (Intel Xeon).", "r²SCAN+rVV10+SOC single point with band energies (4 atoms, 50 k-points, bands at 9 k-points, cell with vacuum): 72 s on 4 vCPUs (Intel Xeon).", "r²SCAN+rVV10+SOC single point with band energies (4 atoms, 50 k-points, with a search for the band edges over many further k-points, cell with vacuum): 45 s on 16 vCPUs (AMD EPYC).", "Together these used 57 vCPU-minutes."]}}